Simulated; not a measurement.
{"formula": "BaMg(CO3)2", "space_group": "R-3c", "property": "Seebeck coefficient against doping and temperature", "of": {"carriers": "holes"}, "method": {"name": "Boltzmann equation at a constant relaxation time, on HSE06's bands with spin–orbit coupling, as our own script fitted them to its levels and r²SCAN's", "program": "The DFT code and BoltzTraP2 26.3.1", "known_error": "In our only tests with gaps over 1 eV in r²SCAN, on three oxides and TiCoSb, whose gaps reach 2.2 eV, it fell short of all 14 measured coefficients, typically by a third. Our checks add no k-points between the lines that a note describes, so a value can occasionally be off by several times what they show, above all where many bands cross near an edge, as in a supercell."}, "notes": ["Each mass is that of one parabolic band with as many holes and the same conductivity or Seebeck coefficient.", "The values without an axis are for grains of all orientations side by side.", "While one sign of carrier conducts, the coefficient depends on how the relaxation time changes with energy, and not on its length. The second set of values has scattering in proportion to the density of states, which in doped crystals missed measurements by more, nearly always falling short, and sometimes had the wrong sign.", "Doping only moves the Fermi level in the static crystal's bands, which is crude at 10²¹ per cm³. Phonon drag and polarons are left out, and whether the crystal can be so doped or so heated isn't calculated.", "The remaining notes are on the crystal's structure and ground state.", "The gap in r²SCAN is typically 20 to 30% too narrow, by our tests."], "caution": "Some of these results are doubtful; see the notes after them.", "values": {"net_doping_per_cm3": [1e+18, 1e+19, 1e+20, 1e+21], "seebeck_coefficient_microvolt_per_K": {"300 K": [624, 426, 234, 81], "600 K": [716, 518, 322, 143], "900 K": [769, 571, 374, 186]}, "seebeck_coefficient_with_scattering_by_density_of_states_microvolt_per_K": {"300 K": [575, 377, 188, 45], "600 K": [660, 462, 266, 90], "900 K": [709, 511, 313, 126]}, "seebeck_coefficient_by_axis_microvolt_per_K": {"a": {"300 K": [626, 428, 236, 83], "600 K": [720, 522, 325, 147], "900 K": [773, 575, 378, 190]}, "c": {"300 K": [613, 415, 222, 64], "600 K": [692, 493, 297, 111], "900 K": [736, 537, 340, 148]}}, "conductivity_over_relaxation_time_1e18_per_ohm_m_s": {"300 K": [0.011, 0.11, 1.1, 9.8], "600 K": [0.0099, 0.098, 0.98, 9.0], "900 K": [0.0086, 0.086, 0.85, 7.9]}, "conductivity_over_relaxation_time_by_axis_1e18_per_ohm_m_s": {"a": {"300 K": [0.014, 0.14, 1.4, 13], "600 K": [0.013, 0.13, 1.3, 12], "900 K": [0.012, 0.12, 1.2, 11]}, "c": {"300 K": [0.0044, 0.044, 0.43, 3.5], "600 K": [0.0035, 0.035, 0.35, 2.8], "900 K": [0.0027, 0.027, 0.26, 2.2]}}, "fermi_level_below_the_valence_band_top_eV": {"300 K": [-0.12, -0.06, 0.0, 0.12], "600 K": [-0.3, -0.18, -0.06, 0.1], "900 K": [-0.51, -0.33, -0.15, 0.06]}, "conductivity_mass_in_electron_masses": {"300 K": [2.6, 2.6, 2.6, 2.9], "600 K": [2.9, 2.9, 2.9, 3.1], "900 K": [3.3, 3.3, 3.3, 3.6]}, "seebeck_mass_in_electron_masses": {"300 K": [2.8, 2.8, 2.8, 2.8], "600 K": [2.8, 2.8, 2.8, 2.9], "900 K": [2.8, 2.8, 2.8, 2.8]}, "highest_power_factor_over_relaxation_time_1e10_W_per_m_K2_s": {"300 K": 7.3, "600 K": 19, "900 K": 27}, "doping_at_that_power_factor_per_cm3": {"300 K": 4e+20, "600 K": 9e+20, "900 K": 1e+21}, "seebeck_coefficient_at_that_power_factor_microvolt_per_K": {"300 K": 131, "600 K": 148, "900 K": 186}, "gap_of_these_bands_eV": 6.28}, "structure": {"cell": {"a": 5.025, "c": 33.491}, "sites": [["Ba", "6a", 0, 0, 0.25], ["Mg", "6b", 0, 0, 0], ["C", "12c", 0, 0, 0.1306], ["O", "36f", 0.0418, 0.482, 0.2962]], "relaxed_in": "r²SCAN", "starting_structure": "a calculated one from the Materials Project"}, "ground_state": {"method": "r²SCAN", "program": "dft", "energy_above_hull_meV_per_atom": 1, "magnetic_order": "none"}, "notes_on_the_results": {"notes": ["The bands are r²SCAN's, corrected by a fit to HSE06's own levels at 34 k-points. Near the edges the fit misses a point that is left out of it by about 2 meV, on average.", "The bands have a gap of 6.28 eV, against a gap of 4.99 eV in r²SCAN with spin–orbit coupling.", "Within 0.3 eV of their top, the valence bands have maxima at Γ (one valley), at the zone-boundary point k = (0, 0, 1.5) (one valley, 0.05 eV lower), at Γ (one valley, 0.18 eV lower) and at the zone-boundary point k = (0, 0, 1.5) (one valley, 0.29 eV lower). Here k is in the reciprocal axes of the conventional cell. Valleys with a barrier of under 15 meV between them count as one. Where two bands cross, the interpolation can make the crossing look like a valley.", "The sums count the calculated bands' states within 1.2 eV of the band edges, with BoltzTraP2's limit on the Fermi function's argument (fd._FD_XMAX) set to 60. For the second set, our script finds the mean squared velocity at each energy in bins of 0.005 meV, on up to eight randomly shifted k-meshes.", "BoltzTraP2 interpolated the bands from 271 k-points that symmetry leaves distinct, and misses further points near the edges by about 1 meV. The crystal's lattice planes lie up to 11.2 Å apart, so each k-point near a band edge was put on a line of 16 across the zone, at right angles to those planes. As a check, the sums were repeated with lines of half as many, and with a Fourier series that is smoother from one line to the next, each time with other random shifts. That changes the given tables of Seebeck coefficients and conductivities by 2% or less, with a coefficient's size taken as at least 86 μV/K and at most 500.", "The highest power factor is sought among the dopings of 10¹⁷ to 10²¹ per cm³ that give the coefficient the carriers' own sign, and leave the Fermi level within 0.5 eV of the gap. At 900 K it is still rising at one of those limits."]}, "run_times": {"this_property": ["r²SCAN+SOC single point with band energies, 3 runs (20 atoms, 49 k-points): from 18 s (bands at 28 k-points) to 22 s (bands at 43 k-points) on 16 vCPUs, summing to 61 s.", "Gaussian-process model of a hybrid's correction to the bands, 3 runs: 1 s each on 4 vCPUs (AMD EPYC), summing to 3 s.", "HSE06+SOC single point with band energies, 2 runs (20 atoms, 16 k-points, light settings): 1.7 min (bands at 12 k-points) and 1.9 min (bands at 18 k-points) on 16 vCPUs (AMD EPYC).", "r²SCAN+SOC single point with band energies, 2 runs (20 atoms, 49 k-points, bands at 115 k-points): 80 s to 2.2 min each on 16 vCPUs (Intel Xeon).", "BoltzTraP2, band interpolation and Boltzmann transport, 3 runs (20 atoms, 11 bands): from 18 s to 23 s (both of those: 271 irreducible k-points) on 4 vCPUs (AMD EPYC), summing to 62 s.", "BoltzTraP2, band interpolation and search for valleys (20 atoms, 11 bands, 47 irreducible k-points): 3 s on 4 vCPUs (AMD EPYC).", "Together these used 2.2 vCPU-hours."]}}